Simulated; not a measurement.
{"formula": "KRhIO6", "space_group": "P312", "property": "Bader charges", "method": {"name": "r²SCAN, with Bader's analysis of the density", "program": "our DFT code", "known_error": "In our tests on over 100 crystals, our DFT code's and VASP's mean charges of an element differed by 0.01 e in the median, and by about 0.3 e at most, in perchlorates, where our DFT code's match a calculation with all the electrons."}, "notes": ["Sites are numbered by element in the order of the structure's list, and are given only where an element's atoms differ by 0.05 e or more.", "A range is over the atoms of one site, which the magnetic order or its distortion makes unlike.", "A Bader charge is not an oxidation state: in a salt it's usually smaller, and in an alloy it also counts how the atoms share the space.", "Our own script averages the atoms' charges, and gives any maximum of the density on a bond between two like atoms of a non-metal or metalloid to those atoms.", "The values leave out spin–orbit coupling.", "The remaining notes are on the crystal's structure and ground state.", "The magnetic orders were compared without spin–orbit coupling, which is strong on Rh, and can change which is lowest.", "r²SCAN can choose the wrong magnetic order, or give one to a crystal that really has none."], "caution": "The crystal's structure or ground state is in some doubt; see the notes after the results.", "structure": {"cell": {"a": 5.168, "c": 6.005}, "sites": [["K", "1a", 0, 0, 0], ["Rh", "1d", "1/3", "2/3", 0.5], ["I", "1f", "2/3", "1/3", 0.5], ["O", "6l", 0.3818, 0.0116, 0.6793]], "relaxed_in": "r²SCAN", "starting_structure": "a calculated one, made by putting other elements into a structure from the Materials Project or the Crystallography Open Database and relaxing it with the learned potential PET-OMat"}, "values": {"mean_charges_e": {"K": 0.91, "Rh": 1.67, "I": 3.47, "O": -1.01}, "charges_of_unlike_sites_e": {"O": {"from": -1.04, "to": -0.96}}, "mean_basin_volumes_Å3": {"K": 20.7, "Rh": 11.2, "I": 9.0, "O": 15.4}}, "ground_state": {"method": "r²SCAN", "program": "our DFT code", "energy_above_hull_meV_per_atom": 41, "magnetic_order": "ferromagnetic", "kind_of_order_is_decided_in_this_method": false}, "repeats": [{"of": "Bader's analysis", "report": ["The program critic2 divided VASP's r²SCAN density of our DFT code's structure among the atoms by Bader's method.", "Bader charges, in e, as each element's mean: K +0.90, Rh +1.66, I +3.33 and O −0.98.", "Where an element's atoms differ, their charges by site are: O −1.01 to −0.94."]}], "notes_on_the_results": {"notes": ["The basins leave out 4% of the cell, where the density is under 0.001 electrons per bohr³.", "The remaining notes are on the crystal's structure and ground state.", "The magnetic order is undecided, since the lowest states are too close to rank with confidence.", "A distortion to a lower symmetry strains the crystal by up to 1.7% and shifts atoms by up to 0.06 Å, which is averaged out in the structure that is given.", "Without a U, the gap in r²SCAN of a compound with moments on an open d shell can be several times too narrow."]}, "run_times": {"this_property": ["Our DFT code, r²SCAN single point with Bader charges (9 atoms, 294 k-points, spin-polarised): 23 s on 16 vCPUs (Intel Xeon)."]}}